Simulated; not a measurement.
{"material": "amorphous Ag₁₁Sb₉Te₈₀", "family": "selector and phase-change alloys", "design": {"base": "Te", "second": "Ag", "second_percent": 11, "third": "Sb", "third_percent": 9, "fourth": null, "fourth_percent": 0}, "nominal_atomic_percent": {"Ag": 11.0, "Sb": 9.0, "Te": 80.0}, "method": "One cell of this glass, which learned potentials quenched from the melt and DFT then relaxed. One cell's values scatter about the glass's. The melts were cooled under a load, which was chosen to bring six trial glasses near their measured densities. So fast a quench leaves more disorder than a real glass has, and the composition may really crystallise or unmix. VASP then calculated the cells in r²SCAN+rVV10 at one k-point, without spin. A cell counts as relaxed if no force is over 0.15 eV/Å. A learned potential proposes how the ions follow a strain or a field, and directions in which it slides are pinned. That can leave one cell's modulus a fifth too high. The moduli are Voigt's averages, an upper bound. Neighbours are counted within 0.4 Å of the sum of their covalent radii but not across four-membered rings, and their means are over the atoms. The mean bond length averages each kind of bond's median. The formation energy is from the elements' crystals and molecules, whose runs had their own cutoff and k-meshes, with no correction. The electrons' responses are plain r²SCAN's. The spectrum is of independent electrons on a finer mesh, with the empty bands raised by HSE06's shift. Tauc's line is fitted where α is 100,000 to 400,000 per cm. The index is at 1550 nm, from that spectrum alone. The index leaves out the defects' absorption, below the Tauc gap or under 0.25 eV in r²SCAN. A nearly gapless cell's index can be a fifth from the others'.", "check_against_measurements": {"summary": "Against measurements on chalcogenide films and glasses, this method's mean error, and its root-mean-square error in a change, were: density 3% low and 4% (32 cases, and 1 with no value); Young's modulus 14% low and 20% (32 cases); index 7% high and 11% (18 cases); dielectric constant κ 4% high and 24% (8 cases, and 2 with no value); Tauc gap 22% low and 29% (27 cases). Over amorphous materials of all sorts, they were 1% high and 2% for 50 bond lengths, and 1% high and 13% for 53 coordination numbers. Between like materials the Tauc gap did no better than predicting no change. There were too few cases to judge dielectric constant κ. No formation energy or thermal conductivity was compared.", "properties": {"density": {"bar": "met", "least_change_taken_as_resolved": "10%"}, "Young's modulus": {"bar": "missed, with an error in a change of 20%, against a bar of 13% and 44% for predicting no change", "least_change_taken_as_resolved": "22%"}, "refractive index": {"bar": "missed, with an error in a change of 11%, against a bar of 3.5% and 22% for predicting no change", "least_change_taken_as_resolved": "13%"}, "mean bond length": {"bar": "missed, with an error in a change of 2.7% among films, against a bar of 2% and 22% for predicting no change", "least_change_taken_as_resolved": "4%"}, "mean coordination number": {"bar": "missed, with an error in a change of 13% (15% among films), against a bar of 10% and 69% for predicting no change", "least_change_taken_as_resolved": "17%"}}, "failed": {"Tauc gap, between like materials": "an error in a change of 29%, against a bar of 9% and 24% for predicting no change"}}, "atoms_in_the_cell": {"Ag": 11, "Sb": 9, "Te": 80}, "density_g_per_cm3": 6.246, "youngs_modulus_gpa": 25.041, "mean_coordination": 2.96, "mean_bond_length_angstrom": 2.88, "formation_energy_ev_per_atom": 0.066, "bulk_modulus_gpa": 22.83, "shear_modulus_gpa": 9.505, "failures": [], "structure_from_the_learned_potential": {"cubic_cell_side_angstrom": 14.717, "positions_angstrom": {"Ag": [[14.516, 6.803, 12.772], [3.707, 13.21, 1.902], [10.227, 5.789, 2.387], [4.465, 9.232, 5.361], [9.221, 1.66, 6.916], [0.63, 4.626, 0.68], [7.926, 3.656, 5.107], [11.694, 0.308, 12.651], [6.488, 8.739, 0.868], [12.621, 10.659, 5.88], [3.242, 9.906, 2.872]], "Sb": [[8.098, 14.319, 3.363], [5.536, 14.229, 11.221], [5.873, 8.088, 8.891], [1.263, 4.213, 9.156], [1.398, 0.544, 7.412], [13.533, 8.883, 9.566], [10.678, 8.009, 12.538], [3.387, 10.673, 13.39], [7.005, 3.339, 1.229]], "Te": [[13.47, 10.882, 13.543], [9.7, 1.758, 9.694], [1.558, 9.738, 5.388], [0.916, 9.335, 11.912], [13.047, 0.206, 6.873], [7.981, 6.104, 0.75], [8.992, 9.266, 4.653], [4.088, 4.065, 8.666], [9.14, 9.545, 14.582], [7.156, 14.627, 6.075], [7.178, 6.656, 6.866], [10.359, 12.562, 0.682], [6.36, 3.317, 11.092], [0.992, 1.508, 10.095], [2.53, 13.941, 4.534], [8.391, 8.097, 10.306], [12.58, 6.469, 10.688], [2.692, 0.478, 0.011], [12.53, 14.348, 4.059], [4.345, 7.957, 14.026], [11.426, 4.252, 0.394], [4.137, 2.068, 12.741], [11.254, 2.89, 5.451], [5.127, 11.684, 4.008], [9.632, 10.21, 8.912], [14.331, 0.083, 0.664], [13.448, 3.941, 2.596], [0.309, 12.518, 9.805], [12.678, 12.515, 8.291], [4.388, 12.713, 7.725], [2.35, 10.858, 7.977], [14.663, 7.863, 3.389], [2.836, 7.671, 10.48], [12.631, 1.504, 9.866], [1.79, 5.156, 11.93], [8.598, 13.942, 9.832], [1.853, 11.319, 0.902], [10.644, 12.29, 4.513], [7.088, 14.396, 13.662], [5.915, 11.628, 10.03], [3.589, 7.269, 2.015], [7.119, 10.032, 12.428], [14.108, 13.511, 12.432], [5.659, 4.348, 3.677], [1.011, 7.358, 0.743], [2.717, 2.906, 1.732], [0.225, 1.648, 3.146], [3.804, 6.629, 6.074], [10.186, 5.448, 5.042], [7.376, 10.665, 2.724], [11.633, 8.469, 7.268], [9.543, 5.31, 13.109], [9.662, 13.058, 12.607], [5.648, 0.64, 2.283], [13.015, 10.297, 2.923], [6.705, 9.907, 6.876], [2.932, 13.538, 12.175], [7.713, 4.098, 7.885], [12.695, 7.977, 14.484], [4.55, 4.201, 14.603], [1.962, 5.756, 4.232], [4.234, 1.285, 8.108], [5.895, 11.703, 14.545], [11.537, 10.797, 11.33], [9.336, 2.125, 3.115], [0.345, 2.885, 13.22], [0.983, 7.363, 8.202], [10.698, 8.623, 2.377], [0.197, 12.096, 4.576], [9.547, 13.123, 7.001], [6.482, 6.977, 3.316], [8.246, 2.335, 13.12], [12.684, 4.154, 7.833], [13.494, 6.441, 6.2], [11.505, 0.388, 0.919], [10.283, 5.201, 9.027], [0.883, 3.026, 6.207], [4.674, 1.301, 5.042], [6.149, 5.966, 11.754], [12.395, 3.059, 12.451]]}}, "structure_relaxed_by_dft": {"cubic_cell_side_angstrom": 14.919, "positions_angstrom": {"Ag": [[14.708, 7.065, 12.985], [3.963, 13.21, 2.231], [10.755, 6.027, 2.058], [5.169, 8.927, 5.051], [8.888, 2.239, 6.829], [1.099, 4.612, 0.857], [7.888, 3.444, 4.3], [12.03, 0.447, 12.665], [7.004, 8.335, 1.273], [12.891, 11.233, 6.697], [3.439, 10.091, 2.984]], "Sb": [[8.148, 14.237, 3.641], [5.431, 14.539, 11.507], [5.972, 7.735, 8.599], [1.021, 4.477, 9.502], [1.158, 0.536, 7.511], [13.602, 8.985, 9.823], [10.731, 8.005, 12.603], [3.242, 10.958, 13.685], [7.459, 3.04, 0.575]], "Te": [[13.625, 11.043, 13.817], [9.605, 2.098, 9.525], [1.744, 9.958, 5.395], [0.792, 9.778, 12.336], [12.806, 0.445, 7.125], [8.442, 5.748, 0.395], [9.21, 9.454, 4.656], [3.701, 4.054, 8.637], [9.03, 9.546, 14.447], [7.334, 14.783, 6.315], [7.952, 6.239, 7.119], [10.727, 12.468, 0.269], [6.131, 3.56, 10.993], [0.635, 1.739, 10.223], [2.457, 14.231, 4.828], [7.999, 7.904, 10.683], [12.824, 6.413, 10.914], [2.891, 0.433, 0.095], [12.634, 14.484, 4.419], [4.934, 8.41, 14.332], [11.959, 3.725, 1.15], [4.048, 2.203, 12.956], [11.23, 3.015, 5.465], [5.508, 11.57, 4.176], [9.488, 10.124, 9.175], [14.715, 0.082, 0.795], [14.065, 4.127, 2.828], [0.067, 12.717, 10.039], [12.447, 13.061, 8.774], [4.359, 12.955, 7.746], [2.417, 10.897, 8.01], [14.881, 8.068, 3.294], [2.964, 7.913, 10.663], [12.578, 1.866, 10.188], [1.796, 5.44, 12.138], [8.523, 14.475, 9.812], [1.95, 11.587, 1.14], [10.926, 12.262, 4.662], [7.003, 14.41, 13.89], [5.884, 12.059, 9.963], [3.736, 7.546, 1.867], [7.044, 10.185, 12.524], [14.364, 13.653, 12.66], [5.664, 4.773, 3.285], [1.16, 7.401, 0.713], [2.985, 2.767, 1.95], [0.469, 1.552, 3.5], [3.436, 7.15, 6.255], [10.071, 5.406, 4.642], [7.646, 10.85, 2.572], [12.061, 8.646, 7.312], [9.837, 5.295, 12.949], [9.976, 13.177, 12.556], [5.721, 0.531, 2.607], [13.137, 10.344, 3.234], [6.925, 9.935, 7.226], [2.85, 13.744, 12.447], [6.631, 3.908, 6.731], [12.743, 8.114, 14.617], [4.819, 4.117, 0.068], [2.294, 5.84, 4.188], [3.923, 1.173, 8.396], [6.038, 11.897, 14.802], [11.404, 10.945, 11.186], [9.622, 1.701, 3.137], [0.55, 3.029, 13.498], [1.073, 7.817, 8.627], [10.812, 8.801, 2.305], [0.049, 12.213, 4.93], [9.465, 13.136, 7.433], [7.025, 7.143, 3.774], [8.135, 2.331, 12.808], [12.752, 4.443, 7.68], [13.786, 6.743, 6.143], [11.875, 0.105, 0.653], [10.597, 5.656, 9.01], [0.981, 3.002, 6.09], [4.686, 1.187, 5.205], [5.923, 6.056, 12.164], [12.754, 3.332, 13.176]]}}, "run_times": ["melt and quench on the learned potential PET-MAD-S 1.6 (with VASP's single points, to correct its pressure), 6 runs (100 atoms): 6,857 to 6,948 s each on 4 vCPUs (AMD EPYC).", "r²SCAN+rVV10 relaxation in VASP, 6 runs (100 atoms): 995 to 4,646 s each on 16 vCPUs (AMD EPYC, Intel Xeon).", "r²SCAN response to a field in VASP, with no result, 3 runs: 138 to 197 s each on 16 vCPUs (AMD EPYC).", "r²SCAN+rVV10 elastic constants in VASP, 6 runs (100 atoms): 981 to 3,674 s each on 16 vCPUs (AMD EPYC, Intel Xeon).", "HSE06 levels in VASP, 4 runs (100 atoms): 334 to 435 s each on 16 vCPUs (AMD EPYC).", "r²SCAN optical spectrum in VASP, 4 runs (100 atoms): 877 to 1,155 s each on 16 vCPUs (AMD EPYC).", "r²SCAN response to a field in VASP (100 atoms): 13,570 s on 16 vCPUs (AMD EPYC)."]}